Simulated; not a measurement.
{"formula": "Fe2TiSn", "space_group": "P4/mmm", "property": "magnetic ordering temperature, exchange couplings and magnons", "method": {"name": "r²SCAN linear response, with a classical Monte Carlo", "program": "The DFT code and UppASD 6.0.2"}, "notes": ["These values belong to the calculated collinear order, which may well not be the real one, and another order would have others.", "The spins are turned slightly, with all the electrons free to relax, and the energy is mapped on E = −Σ J e·e over pairs of unit vectors, so a positive J favours parallel spins.", "The Curie–Weiss temperature is much rougher than an ordering temperature, and can have the wrong sign where couplings compete.", "A coupling's neighbours are the number of such pairs that an atom of its first site has, on average.", "The values leave out spin–orbit coupling.", "The remaining notes are on the crystal's structure and ground state.", "r²SCAN puts the magnetic metals Cr, Fe and Co too low in energy beside many of their compounds, so one that has been made can seem unstable, most of all where that element is among its competing phases.", "r²SCAN can give a metal moments that are too large, or that the real one lacks, and can choose the wrong order."], "caution": "The crystal's structure or ground state is in some doubt; see the notes after the results.", "values": {"curie_temperature_K": 832, "mean_field_temperature_K": 1070, "curie_weiss_temperature_K": 1070, "model_keeps_the_order": true, "magnon_bandwidth_meV": 512, "spin_wave_stiffness_meV_Å2": 580, "exchange_stiffness_pJ_per_m": 16, "mean_spins_with_what_they_induce_μB": {"Fe": 2.13}, "chief_couplings": [{"pair": "Fe–Fe", "distance_Å": 2.82, "neighbours": 4, "J_meV": 40.9}, {"pair": "Fe–Fe", "distance_Å": 3.86, "neighbours": 2, "J_meV": 8.6}, {"pair": "Fe–Fe", "distance_Å": 3.99, "neighbours": 4, "J_meV": 11.6}, {"pair": "Fe–Fe", "distance_Å": 5.55, "neighbours": 4, "J_meV": 17.0}, {"pair": "Fe–Fe", "distance_Å": 5.55, "neighbours": 4, "J_meV": 0.0}, {"pair": "Fe–Fe", "distance_Å": 5.64, "neighbours": 4, "J_meV": -6.1}, {"pair": "Fe–Fe", "distance_Å": 6.31, "neighbours": 8, "J_meV": 2.1}, {"pair": "Fe–Fe", "distance_Å": 7.73, "neighbours": 2, "J_meV": -4.3}]}, "structure": {"cell": {"a": 3.99, "c": 3.863}, "sites": [["Fe", "2e", 0, 0.5, 0.5], ["Ti", "1a", 0, 0, 0], ["Sn", "1c", 0.5, 0.5, 0]], "relaxed_in": "r²SCAN", "starting_structure": "a calculated one from the Open Quantum Materials Database"}, "ground_state": {"method": "r²SCAN", "program": "dft", "energy_above_hull_meV_per_atom": 106, "magnetic_order": "ferrimagnetic"}, "notes_on_the_results": {"notes": ["In this calculation it is a metal. The moment on Ti (0.86 μB) counts as induced, and not as a spin. Induced moments are by Hirshfeld's partitioning.", "All of one atom's couplings add up to: Fe +276 meV. The model fades them out between 12 and 24 Å, and each sum is of the faded ones, though the chief couplings are given whole.", "In the model this order is stable against every small turn, so no spiral, canting or other order lies lower.", "The magnons are from linear spin-wave theory without anisotropy. Their stiffness is the geometric mean of three principal values that run from 440 to 660 meV Å². The higher magnons would be broadened by the electrons' spin flips.", "The response is on a k-mesh of 1,458 points, with a smearing of 0.1 eV.", "A metal's distant couplings converge slowly. In our test on 142 metals of up to 16 atoms, by the force theorem, a k-mesh 1.5 times as fine, with the couplings faded out by 36 Å, changed the mean-field temperature by a median 1%. It changed those stiffnesses and magnon speeds that we would give as values by a median 3%, and one in ten by over 14%, and it reversed the order's stability against small turns in 9 of the metals.", "The remaining notes are on the crystal's structure and ground state.", "The crystal's relaxation moved far from the starting structure.", "Another structure of this formula, a measured one (COD 1523643) in space group Fm-3m, lies 37 meV per atom below the crystal."]}, "run_times": {"this_property": ["r²SCAN single point (4 atoms, 250 k-points, spin-polarised, light settings): 6 s on 4 vCPUs (Intel Xeon).", "r²SCAN single point with exchange couplings (4 atoms, 1,458 k-points, spin-polarised): 6.2 min on 4 vCPUs (Intel Xeon).", "UppASD, classical Heisenberg Monte Carlo temperature scan with the model's ground state and spin waves (2 spins and 1,876 couplings per cell, supercells of some thousands of spins): 8.8 min on 4 vCPUs (Intel Xeon).", "Together these used 60 vCPU-minutes."]}}